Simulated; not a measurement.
{"formula": "YICl", "space_group": "C2/m", "property": "magnetic ground state among collinear orders", "method": {"name": "r²SCAN+rVV10", "program": "dft", "known_error": "On insulators without a U in our tests, it told rightly whether a magnet has a net moment or is an antiferromagnet in 124 of 135, missed measured ordered moments by 0.4 μB on average, and gave an order to 9 of 22 that really have none. Its competing phases and elements may have used any of our builds. Put on one zero, their energies agreed within 0.13 meV per atom in nine of ten, but about one magnetic run in fifty ended in another state."}, "notes": ["The moments are spins alone, and a site's is that within a sphere whose radius is about 0.4 of its atom's shortest bond.", "The values with spin–orbit coupling rest on a further run, with no atom moved and the spins started along c. All the others leave it out.", "Without a U, the gap in r²SCAN+rVV10 of a compound with moments on an open d shell can be several times too narrow."], "caution": "Some of these results are doubtful; see the notes after them.", "structure": {"cell": {"a": 14.792, "b": 3.928, "c": 6.766, "beta": 106.86}, "sites": [["Y", "4i", 0.249, 0, 0.2833], ["I", "4i", 0.4101, 0, 0.6954], ["Cl", "4i", 0.154, 0, 0.8591]], "relaxed_in": "r²SCAN+rVV10", "starting_structure": "a calculated one from the Alexandria database"}, "values": {"magnetic_order": "antiferromagnetic", "kind_of_order_is_decided_in_this_method": true, "net_moment_μB_per_formula_unit": 0.0, "site_moments_μB": {"Y": [0.35, -0.35], "I": [0.03, -0.03]}, "with_spin_orbit": {"sizes_of_spin_moments_μB": {"Y": 0.35}}, "without_it_on_the_same_k_points": {"sizes_of_spin_moments_μB": {"Y": 0.35}}, "list_of_orders": [{"order": "the ground state's order (spins opposed in none of the Y–Y pairs at 3.52 Å, all at 4.33 Å and all at 7.15 Å)", "energy_meV_per_magnetic_atom": -2.2}, {"order": "spins opposed in none of the Y–Y pairs at 3.52 Å, all at 4.33 Å and none at 7.15 Å", "energy_meV_per_magnetic_atom": -1.6}, {"order": "spins opposed in none of the Y–Y pairs at 3.52 Å, none at 4.33 Å and all at 7.15 Å", "energy_meV_per_magnetic_atom": -0.9}, {"order": "parallel spins", "energy_meV_per_magnetic_atom": 0}]}, "ground_state": {"method": "r²SCAN+rVV10", "program": "dft", "energy_above_hull_meV_per_atom": 44}, "notes_on_the_results": {"notes": ["By their coarse meshes of k-points, the list's energies can be several meV off.", "The crystal's relaxation began in space group P-1 with 6 atoms in the primitive cell, and ended within 0.03 Å of the higher symmetry of space group C2/m.", "Spins are parallel out to 3.93 Å, and opposed in all of the Y–Y pairs at 4.31 Å.", "This is the lowest state found from 19 collinear starts. The list's distances and energies, per Y, are from rougher runs with fewer k-points, on the structure relaxed from parallel spins. With the two compared states relaxed and with the full k-points, this state lies 2.3 meV per Y below parallel spins. The list leaves out further states, from +13.9 up."]}}